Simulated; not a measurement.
{"formula": "CsMoO2(NO3)3", "space_group": "C2", "property": "surface energy and band edges", "of": {"face": "(1 0 -1)", "termination": "2 O, with O (out of ON) at 0.10 Å, ON at 0.58 Å, N (out of ON) at 0.74 Å and O at 1.19 Å beneath it as cut"}, "method": {"name": "r²SCAN on a slab, with HSE06 for the band edges that are marked so", "program": "dft", "known_error": "In our tests on ten faces, ionisation energies were on average 0.4 eV off in HSE06 and 0.8 in r²SCAN, and up to 1.1 and 1.7 too low (MgO), and seven faces' affinities 0.3 and 0.4 eV off on average, and up to 0.9 and 1.2; the surface energy is untested."}, "notes": ["The band edges are the crystal's own, and leave out the face's states in the gap.", "The cut isn't flat, but goes round some atoms.", "The cut breaks 11.2 Cs–O (3.12 to 3.59 Å) bonds per nm², for the two new faces together.", "The slab is bare and stoichiometric. A learned potential (PET-OMat) chose its cut and starting positions, from which r²SCAN relaxed it, with its middle held. A reconstruction may have been missed.", "The remaining notes are on the crystal's structure and ground state.", "In a wide-gap oxide of Ti, V, Nb, Ta, Mo or W, the gap in r²SCAN is typically 0 to 15% below the measured edge of absorption, by our tests."], "caution": "Some of these results are doubtful; see the notes after them.", "structure": {"cell": {"a": 13.052, "b": 8.397, "c": 10.012, "beta": 114.56}, "sites": [["Cs", "2a", 0, 0, 0], ["Cs", "2b", 0, 0.3918, 0.5], ["Mo", "4c", 0.1951, 0.8877, 0.7113], ["N", "4c", 0.1243, 0.5866, 0.2161], ["N", "4c", 0.1535, 0.0261, 0.4169], ["N", "4c", 0.1765, 0.3521, 0.958], ["O", "4c", 0.0386, 0.6616, 0.1844], ["O", "4c", 0.0938, 0.2954, 0.8605], ["O", "4c", 0.0919, 0.9415, 0.7615], ["O", "4c", 0.115, 0.1327, 0.3281], ["O", "4c", 0.1363, 0.0444, 0.5402], ["O", "4c", 0.1458, 0.4621, 0.2998], ["O", "4c", 0.1543, 0.7141, 0.6192], ["O", "4c", 0.1939, 0.2998, 0.0955], ["O", "4c", 0.1997, 0.6189, 0.1718], ["O", "4c", 0.2029, 0.9084, 0.4047], ["O", "4c", 0.2422, 0.4457, 0.9457]], "relaxed_in": "r²SCAN", "starting_structure": "a calculated one from the Materials Project", "slab": {"atoms": 160, "thickness_A": 23.3, "surface_cell": {"a": 8.4, "b": 12.73, "gamma": 90.0}}}, "values": {"surface_energy_J_per_m2": 0.1, "ionisation_energy_eV": 8.37, "electron_affinity_eV": 5.3, "ionisation_energy_hse06_eV": 9.39, "electron_affinity_hse06_eV": 4.98, "gap_at_face_eV": 2.9, "filled_surface_states_above_valence_top_eV": 0.17, "tensile_surface_stress_averaged_over_directions_N_per_m": 0.2, "outer_atoms_move_out_from_slab_middle_A": {"O": -0.01}}, "ground_state": {"method": "r²SCAN", "program": "dft", "energy_above_hull_meV_per_atom": 0, "magnetic_order": "none"}, "notes_on_the_results": {"notes": ["The face is weakly bound and r²SCAN lacks long-range dispersion forces, so its surface energy may be too low."]}, "run_times": {"this_property": ["The learned potential PET-OMat, first guess at the structure, which DFT may not use (32 atoms): 32 s on 4 vCPUs (AMD EPYC).", "The learned potential PET-OMat, screening and relaxations of candidate slabs, 6 runs (at most 128 atoms): from 3.7 min (1 face) to 16 min (13 faces) on 16 vCPUs, summing to 49 min.", "r²SCAN single point, 16 runs: from 12 s (32 atoms, 36 k-points) to 10 min (192 atoms, 21 k-points, cell with vacuum) on 16 vCPUs (AMD EPYC), summing to 34 min.", "r²SCAN single point, 3 runs (32 atoms): from 21 s (24 k-points) to 29 s (30 k-points) on 4 vCPUs (AMD EPYC), summing to 76 s.", "r²SCAN relaxation in a fixed cell, 2 runs (4 k-points, cell with vacuum): 95 s (96 atoms, 10 steps) and 2.6 min (160 atoms, 9 steps) on 16 vCPUs (AMD EPYC).", "r²SCAN single point with band energies (160 atoms, 6 k-points, bands at 14 k-points, cell with vacuum): 3.2 min on 16 vCPUs (AMD EPYC).", "r²SCAN single point with band energies, 2 runs (32 atoms, bands at 1 k-point): 16 s (12 k-points) and 20 s (18 k-points) on 4 vCPUs (AMD EPYC).", "HSE06 single point with band energies (32 atoms, 12 k-points, bands at 2 k-points): 27 s on 16 vCPUs (AMD EPYC).", "HSE06 single point (96 atoms, 2 k-points, cell with vacuum): 89 s on 16 vCPUs (AMD EPYC).", "Together these used 25 vCPU-hours.", "These runs were for 7 cuts of its faces together."]}}